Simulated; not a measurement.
{"material": "amorphous SiO₂/largely crystalline HfO₂ with an oxide layer of 75% Nb and 25% La", "family": "dipole layers between amorphous silica and largely crystalline hafnia", "design": {"dopant": "Nb", "codopant": "La", "share": 25}, "added_cations_1e14_per_cm2": {"La": 1.81, "Nb": 5.44}, "method": "Learned potentials made this structure. NEP89 quenched the two films, and PET-MAD relaxed them, and then, with every mass set to 25 u, melted the middle of the stack at 5000 K, held it at 3200 K for 4.5 ps, cooled it to 1400 K in 9 ps and then to 100 K, and relaxed it. r²SCAN at 500 eV (PAW, Γ point, dipole correction) then relaxed it for up to 12 steps, towards 0.12 eV/Å. Atoms tagged 0 stayed where the potentials put them, and those tagged 2 moved as one body. The undoped stacks' and crystalline oxides' values were calculated beforehand in the DFT code, with the same PAW files. A threshold shift is the vacuum step of a blank, which is the same stack with a layer of HfO₂, less this stack's.", "check_against_measurements": "This method missed its check: for six elements, differences between mean shifts were 0.32 V off, where 0.25 was allowed and predicting no change gives 0.44. That supports a large change's direction, and not its size. The other quantities are unchecked. No measured shift was compared for Nb.", "limits": "There is no silicon channel, gate metal or fixed charge, and the layer was put at the interface by hand. The potentials have no explicit long-range electrostatics. PET-MAD's energies favour large dipoles more than r²SCAN's do, so it probably exaggerates differences between layers. The slab's free faces can set its gap. The melt's height is fixed by an assumed volume for each oxide, which the added thickness mostly repeats.", "note": "This is one small glass. Its step scatters from glass to glass by 0.6 to 1.2 V, depending on the layer, so only the mean of many is a prediction. A state's shares are as the DFT code divides it among the atoms, and another division would give other shares.", "zero_of_the_shifts": "The blank only adds HfO₂ to HfO₂, which should shift nothing, yet its vacuum step lies 0.26 ± 0.05 V from that of the stack with no layer, for an unknown cause. So the zero of these shifts is unsure by about that much, and those from the blank were mostly more negative than the measured ones. This layer's mean shift is negative from the blank and positive from the stack with no layer, so the calculation doesn't show which way it moves a threshold.", "threshold_shift_of_all_cells_V": {"mean": -0.256, "standard_error": 0.071, "cells": 127, "mean_from_the_stack_with_no_layer": 0.009}, "r2SCAN": {"vacuum_step_hafnia_less_silica_eV": -1.062, "slab_gap_eV": 3.429, "highest_filled_state_shares": {"O": 0.94, "Si": 0.0, "Hf": 0.05, "Nb": 0.01, "La": 0.0}, "lowest_empty_state_shares": {"O": 0.31, "Si": 0.0, "Hf": 0.06, "Nb": 0.63, "La": 0.0}, "threshold_shift_V": -0.796, "largest_force_left_eV_per_angstrom": 0.063, "dopants": {"La": {"effective_coordination_number": 4.59, "oxygen_bond_angstrom": 2.36, "share_of_its_oxygens_on_Si": 0.67, "share_of_its_oxygens_on_Hf": 0.22}, "Nb": {"effective_coordination_number": 5.22, "oxygen_bond_angstrom": 1.956, "share_of_its_oxygens_on_Si": 0.19, "share_of_its_oxygens_on_Hf": 0.69}}, "Si_O_Si_bridges": 42, "oxygens_on_one_Si": 12, "O_O_bonds": 0}, "structure_from_the_learned_potentials": {"cell_angstrom": [10.5, 10.5, 30.0], "elements": "O O Si O Si O O O O O Si Si O O O O O O O Si O O Si O O O O O Si O O O O Si O Si O Si O O Si O O O Si O O O Si O Si Si Si Si Si O O O O O O O O O Si Si Si Si O Si O Si Hf O O O Hf Hf O O O O O O Hf Hf O O O O O O O O O O O O O O O Hf Hf O O Hf Hf O O Hf Hf O O O Hf O O Hf Hf Hf O Hf O O O O O Hf O O Hf Hf O Hf O O O O Hf Hf O O Hf Hf Nb Nb O O O Nb O La O O O Nb O O O O O Nb O O Nb O O La O O", "tags": "00010011011110000011101100110101000001010110010010111111110011111000000011221221212122212111122122222211211112222122112211212112221121111212111211111111111111111111111111", "positions_angstrom": [[3.497, 2.172, 6.361], [4.709, 10.22, 8.688], [0.591, 2.062, 8.723], [7.439, 2.581, 9.344], [2.102, 1.363, 6.371], [1.678, 7.81, 5.263], [0.85, 1.943, 10.309], [3.085, 3.358, 11.116], [9.574, 1.588, 8.379], [8.273, 0.521, 10.73], [6.954, 4.042, 9.857], [9.624, 5.028, 11.441], [5.652, 4.085, 10.848], [1.025, 2.388, 5.705], [9.637, 4.157, 6.454], [4.038, 8.484, 5.915], [7.383, 0.137, 8.33], [5.687, 0.768, 6.521], [4.941, 8.031, 10.726], [4.155, 4.572, 11.261], [10.384, 5.88, 10.227], [10.448, 8.305, 8.996], [4.58, 1.012, 9.639], [8.222, 4.573, 10.694], [1.365, 6.654, 7.643], [8.922, 6.267, 8.074], [8.397, 7.58, 10.4], [2.357, 7.932, 9.926], [2.509, 8.99, 6.021], [1.6, 5.838, 14.498], [2.26, 10.498, 5.496], [3.152, 0.89, 10.348], [4.19, 7.248, 8.292], [8.236, 1.189, 9.198], [9.948, 6.637, 5.728], [6.011, 10.142, 7.662], [7.526, 5.428, 6.034], [3.847, 7.249, 9.852], [5.747, 3.474, 6.436], [4.442, 7.809, 13.256], [4.978, 2.168, 6.975], [6.137, 8.4, 16.352], [10.49, 3.93, 12.173], [4.911, 2.234, 8.618], [9.001, 5.64, 6.582], [9.132, 8.797, 12.628], [5.216, 6.1, 6.396], [1.629, 1.094, 7.919], [9.515, 7.903, 17.166], [0.963, 3.523, 8.083], [5.597, 8.198, 12.217], [9.512, 6.98, 9.397], [6.846, 0.59, 11.728], [2.284, 1.981, 11.178], [8.406, 7.486, 12.067], [3.698, 5.701, 10.216], [3.916, 5.185, 12.73], [1.862, 1.428, 12.605], [6.573, 4.87, 8.488], [2.074, 9.091, 7.574], [6.282, 9.68, 12.267], [5.691, 1.133, 10.768], [10.351, 7.31, 15.908], [7.135, 1.646, 12.876], [0.669, 5.91, 15.882], [6.244, 4.941, 6.881], [4.938, 7.596, 6.923], [1.471, 7.997, 8.569], [6.199, 8.6, 7.196], [1.042, 6.544, 6.044], [1.518, 5.007, 5.761], [0.704, 3.779, 6.48], [6.312, 3.49, 20.664], [8.235, 2.597, 20.848], [6.376, 6.5, 22.922], [9.876, 3.977, 22.732], [9.944, 8.962, 20.538], [8.126, 5.385, 23.214], [8.121, 9.264, 24.668], [2.936, 5.069, 19.104], [6.376, 3.976, 22.73], [8.355, 7.734, 20.442], [2.875, 6.499, 22.923], [10.49, 8.049, 18.481], [4.625, 5.386, 23.214], [1.124, 0.137, 23.2], [8.129, 6.825, 24.734], [1.186, 5.125, 21.016], [9.875, 1.256, 22.914], [10.103, 2.516, 18.86], [10.027, 0.041, 19.239], [8.364, 6.815, 17.564], [8.077, 5.109, 21.067], [4.623, 9.265, 24.672], [4.625, 6.824, 24.737], [3.128, 7.856, 18.904], [6.372, 9.228, 22.718], [4.624, 4.011, 24.683], [9.876, 6.502, 22.912], [4.623, 1.569, 24.728], [9.876, 9.231, 22.716], [6.376, 7.974, 24.304], [4.383, 1.353, 18.939], [4.531, 6.264, 17.531], [2.875, 9.226, 22.718], [8.229, 1.162, 19.378], [9.79, 3.934, 20.526], [6.294, 7.446, 19.178], [7.752, 3.227, 15.287], [1.124, 5.385, 23.213], [9.876, 7.973, 24.299], [1.126, 4.011, 24.685], [1.125, 1.568, 24.731], [1.181, 10.418, 21.11], [2.875, 7.974, 24.305], [2.874, 1.252, 22.912], [10.209, 4.602, 15.907], [2.988, 9.115, 20.574], [9.875, 2.718, 24.312], [6.375, 2.718, 24.31], [8.144, 10.29, 21.097], [1.247, 6.469, 19.234], [8.124, 4.011, 24.686], [3.242, 7.821, 15.533], [2.873, 3.975, 22.729], [4.617, 7.864, 21.001], [4.497, 5.038, 21.171], [4.623, 0.136, 23.198], [1.12, 6.824, 24.734], [6.375, 1.252, 22.916], [4.289, 8.21, 17.1], [6.468, 8.965, 20.569], [8.125, 1.569, 24.732], [2.786, 3.734, 20.671], [1.213, 7.892, 20.715], [9.904, 1.89, 15.62], [9.942, 5.666, 19.389], [1.124, 9.264, 24.671], [9.001, 3.22, 16.932], [8.125, 0.139, 23.199], [4.745, 10.348, 20.719], [7.969, 1.441, 17.389], [4.619, 6.358, 19.622], [2.875, 2.718, 24.308], [7.855, 6.064, 19.213], [6.954, 9.963, 16.9], [4.547, 3.075, 17.676], [4.94, 10.295, 17.585], [7.085, 0.267, 15.173], [1.08, 1.243, 19.61], [2.328, 3.474, 16.079], [0.851, 3.066, 14.125], [6.159, 4.996, 19.329], [2.481, 2.458, 18.987], [1.626, 5.893, 17.203], [3.473, 6.386, 14.239], [4.423, 2.558, 20.718], [4.232, 5.192, 15.359], [6.309, 1.874, 19.409], [8.752, 9.254, 16.765], [0.995, 2.55, 21.0], [3.471, 4.434, 17.087], [9.205, 6.163, 12.533], [8.263, 4.233, 18.497], [8.219, 1.619, 14.526], [7.166, 9.92, 18.872], [2.623, 0.054, 19.101], [10.455, 10.372, 11.884], [6.854, 7.223, 12.462], [9.668, 1.292, 13.254]]}, "structure_after_r2SCAN": {"cell_angstrom": [10.5, 10.5, 30.0], "elements": "O O Si O Si O O O O O Si Si O O O O O O O Si O O Si O O O O O Si O O O O Si O Si O Si O O Si O O O Si O O O Si O Si Si Si Si Si O O O O O O O O O Si Si Si Si O Si O Si Hf O O O Hf Hf O O O O O O Hf Hf O O O O O O O O O O O O O O O Hf Hf O O Hf Hf O O Hf Hf O O O Hf O O Hf Hf Hf O Hf O O O O O Hf O O Hf Hf O Hf O O O O Hf Hf O O Hf Hf Nb Nb O O O Nb O La O O O Nb O O O O O Nb O O Nb O O La O O", "tags": "00010011011110000011101100110101000001010110010010111111110011111000000011221221212122212111122122222211211112222122112211212112221121111212111211111111111111111111111111", "positions_angstrom": [[3.497, 2.172, 6.361], [4.709, 10.22, 8.688], [0.591, 2.062, 8.723], [7.447, 2.582, 9.335], [2.102, 1.363, 6.371], [1.678, 7.81, 5.263], [0.873, 1.963, 10.307], [3.131, 3.366, 11.115], [9.574, 1.588, 8.379], [8.266, 0.527, 10.734], [6.99, 4.048, 9.852], [9.668, 5.037, 11.447], [5.705, 4.085, 10.859], [1.025, 2.388, 5.705], [9.637, 4.157, 6.454], [4.038, 8.484, 5.915], [7.383, 0.137, 8.33], [5.687, 0.768, 6.521], [4.942, 8.065, 10.723], [4.211, 4.572, 11.277], [10.411, 5.901, 10.232], [10.448, 8.305, 8.996], [4.596, 1.013, 9.642], [8.282, 4.552, 10.676], [1.365, 6.654, 7.643], [8.922, 6.267, 8.074], [8.381, 7.559, 10.382], [2.36, 7.918, 9.923], [2.509, 8.99, 6.021], [1.812, 5.749, 14.605], [2.26, 10.498, 5.496], [3.164, 0.896, 10.34], [4.19, 7.248, 8.292], [8.236, 1.189, 9.198], [9.948, 6.637, 5.728], [6.011, 10.142, 7.662], [7.526, 5.428, 6.034], [3.86, 7.256, 9.856], [5.747, 3.474, 6.436], [4.45, 7.814, 13.261], [4.978, 2.168, 6.975], [6.435, 8.298, 16.451], [10.558, 3.973, 12.204], [4.911, 2.234, 8.618], [9.001, 5.64, 6.582], [9.128, 8.808, 12.588], [5.216, 6.1, 6.396], [1.629, 1.094, 7.919], [9.79, 7.772, 17.306], [0.963, 3.523, 8.083], [5.598, 8.211, 12.214], [9.517, 6.977, 9.395], [6.857, 0.592, 11.741], [2.315, 1.999, 11.165], [8.401, 7.486, 12.046], [3.743, 5.716, 10.254], [4.027, 5.142, 12.769], [1.913, 1.435, 12.595], [6.573, 4.87, 8.488], [2.074, 9.091, 7.574], [6.282, 9.691, 12.286], [5.7, 1.141, 10.783], [10.64, 7.209, 16.044], [7.155, 1.618, 12.924], [0.927, 5.794, 16.014], [6.244, 4.941, 6.881], [4.938, 7.596, 6.923], [1.471, 7.997, 8.569], [6.199, 8.6, 7.196], [1.042, 6.544, 6.044], [1.518, 5.007, 5.761], [0.704, 3.779, 6.48], [6.651, 3.349, 20.775], [8.556, 2.428, 20.982], [6.697, 6.311, 23.043], [10.197, 3.788, 22.853], [10.26, 8.803, 20.663], [8.447, 5.196, 23.335], [8.443, 9.075, 24.789], [3.251, 4.937, 19.212], [6.697, 3.787, 22.851], [8.654, 7.568, 20.565], [3.197, 6.311, 23.044], [10.775, 7.9, 18.613], [4.946, 5.197, 23.335], [1.445, -0.052, 23.321], [8.45, 6.636, 24.855], [1.512, 4.957, 21.123], [10.196, 1.068, 23.035], [10.431, 2.35, 18.989], [10.344, -0.118, 19.37], [8.666, 6.648, 17.689], [8.374, 4.936, 21.192], [4.944, 9.076, 24.792], [4.947, 6.636, 24.858], [3.442, 7.728, 19.014], [6.694, 9.039, 22.839], [4.945, 3.822, 24.804], [10.197, 6.314, 23.033], [4.945, 1.38, 24.849], [10.197, 9.042, 22.837], [6.698, 7.786, 24.425], [4.687, 1.243, 19.047], [4.836, 6.128, 17.61], [3.197, 9.037, 22.838], [8.542, 1.006, 19.513], [10.096, 3.766, 20.629], [6.593, 7.314, 19.277], [7.854, 3.166, 15.463], [1.446, 5.196, 23.334], [10.197, 7.784, 24.42], [1.447, 3.822, 24.806], [1.446, 1.38, 24.852], [1.491, 10.246, 21.228], [3.197, 7.785, 24.426], [3.196, 1.063, 23.033], [10.438, 4.506, 16.032], [3.306, 8.962, 20.692], [10.197, 2.53, 24.433], [6.696, 2.529, 24.431], [8.462, 10.116, 21.213], [1.555, 6.317, 19.368], [8.445, 3.822, 24.807], [3.51, 7.712, 15.668], [3.195, 3.787, 22.85], [4.92, 7.693, 21.116], [4.823, 4.878, 21.276], [4.945, -0.053, 23.319], [1.442, 6.635, 24.855], [6.696, 1.064, 23.037], [4.597, 8.072, 17.209], [6.768, 8.815, 20.685], [8.446, 1.38, 24.853], [3.11, 3.589, 20.78], [1.534, 7.735, 20.832], [10.026, 1.854, 15.605], [10.242, 5.541, 19.551], [1.445, 9.075, 24.791], [9.188, 3.097, 17.019], [8.446, -0.05, 23.32], [5.074, 10.185, 20.832], [8.26, 1.306, 17.532], [4.931, 6.202, 19.725], [3.196, 2.529, 24.429], [8.162, 5.933, 19.356], [7.241, 9.866, 17.018], [4.803, 2.964, 17.747], [5.26, 10.195, 17.69], [7.392, 0.193, 15.273], [1.389, 1.099, 19.751], [2.612, 3.415, 16.086], [0.983, 3.063, 14.15], [6.482, 4.862, 19.426], [2.775, 2.334, 19.104], [1.909, 5.742, 17.316], [3.671, 6.314, 14.314], [4.742, 2.406, 20.821], [4.497, 5.133, 15.394], [6.622, 1.756, 19.508], [9.027, 9.122, 16.905], [1.318, 2.379, 21.147], [3.746, 4.334, 17.136], [9.204, 6.17, 12.522], [8.604, 4.052, 18.695], [8.302, 1.631, 14.525], [7.464, 9.774, 18.988], [2.948, -0.072, 19.243], [10.508, 10.364, 11.913], [6.853, 7.23, 12.448], [9.728, 1.339, 13.233]]}, "run_times": ["melt and quench of 2 cells with the learned potential PET-MAD, 64 runs (170 atoms): 2,543 to 5,488 s each on 4 vCPUs (AMD EPYC, Intel Xeon).", "r²SCAN relaxation, 128 runs (170 atoms): 110 to 845 s each on 16 vCPUs (AMD EPYC, Intel Xeon).", "HSE06 single point, 4 runs (170 atoms): 463 to 545 s each on 16 vCPUs (AMD EPYC)."]}